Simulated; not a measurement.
{"formula": "K2Se", "space_group": "Fm-3m", "property": "quasiparticle band gap", "method": {"name": "G₀W₀ from r²SCAN, without phonons or spin–orbit coupling, but for the values that name the coupling", "program": "dft", "known_error": "In our tests on 44 semiconductors without heavy atoms, none an oxide, G₀W₀ from r²SCAN missed the measured band gap by 0.15 eV on average, and was more often too wide."}, "notes": ["For the gap with spin–orbit coupling, each band edge is moved as the coupling moves it in r²SCAN.", "Excitons absorb light below this gap: by some tens of meV in a covalent semiconductor, by up to several tenths of an eV in an oxide, and by 1 to 4 eV where molecular ions or separate groups, such as NO₂⁻ or VO₄³⁻, hold them.", "The DFT code gives the quasiparticle levels, and our own scripts extrapolate them in plane waves and k-points and interpolate them onto a denser mesh of k-points."], "structure": {"cell": {"a": 7.628}, "sites": [["K", "8c", 0.25, 0.25, 0.25], ["Se", "4a", 0, 0, 0]], "relaxed_in": "r²SCAN+rVV10", "starting_structure": "a measured one from the Crystallography Open Database"}, "values": {"band_gap_eV": 4.09, "gap_type": "indirect", "valence_top_at": "X", "conduction_bottom_at": "Γ", "least_direct_gap_eV": 4.18, "least_direct_gap_at": "Γ", "numerical_error_eV": 0.05, "quasiparticle_weight_at_valence_top": 0.77, "quasiparticle_weight_at_conduction_bottom": 0.83, "gap_between_the_same_states_in_r²SCAN_eV": 2.59, "gap_between_the_same_states_with_bare_exchange_eV": 8.4, "band_gap_with_spin_orbit_eV": 4.0, "valence_top_with_spin_orbit_at": "L", "least_direct_gap_with_spin_orbit_eV": 4.09}, "ground_state": {"method": "r²SCAN+rVV10", "program": "dft", "energy_above_hull_meV_per_atom": 0, "band_gap_eV": 2.49, "magnetic_order": "none"}, "notes_on_the_results": {"notes": ["G₀W₀ starts from r²SCAN without rVV10, whose gap on this structure is 2.59 eV.", "On 64 k-points, with the screening and the empty bands cut off at 100 eV, G₀W₀'s gap is an unconverged 3.89 eV. Extrapolating the mesh, from 27 and 64 points, changes that by 0.00 eV. Extrapolating the basis, by runs with harder PAW files and cutoffs of up to 400 eV on a coarser mesh, and by a remainder that is fitted to higher cutoffs in small cells, changes it by +0.20 eV. The numerical error is about ±0.05 eV, mostly from the basis."]}, "run_times": {"this_property": ["G₀W₀@r²SCAN quasiparticle energies with their ground state, 6 runs (3 atoms): from 4 s (4 k-points, 269 bands, 100 eV screening cutoff) to 25 s (4 k-points, 2,033 bands, 400 eV screening cutoff) on 4 vCPUs (Intel Xeon), summing to 61 s.", "r²SCAN+rVV10 single point with band energies (3 atoms, 5×5×5 k-mesh, bands at 3 k-points): 3 s on 4 vCPUs (Intel Xeon).", "r²SCAN single point, 2 runs (3 atoms): 5 s (5×5×5 k-mesh) and 5 s (7×7×7 k-mesh) on 4 vCPUs (AMD EPYC).", "r²SCAN single point with band energies, 2 runs (3 atoms, 5×5×5 k-mesh): 3 s (bands at 30 k-points) and 4 s (bands at 12 k-points) on 4 vCPUs (AMD EPYC).", "r²SCAN+SOC single point with band energies (3 atoms, 5×5×5 k-mesh, with a search for the band edges over many further k-points): 5 s on 4 vCPUs (Intel Xeon).", "Together these used 5.7 vCPU-minutes."]}}